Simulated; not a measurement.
{"formula": "MoMnAl2", "space_group": "P4mm", "property": "Bader charges", "method": {"name": "r²SCAN, with Bader's analysis of the density", "program": "our DFT code", "known_error": "In our tests on over 100 crystals, our DFT code's and VASP's mean charges of an element differed by 0.01 e in the median, and by about 0.3 e at most, in perchlorates, where our DFT code's match a calculation with all the electrons."}, "notes": ["Sites are numbered by element in the order of the structure's list, and are given only where an element's atoms differ by 0.05 e or more.", "A Bader charge is not an oxidation state: in a salt it's usually smaller, and in an alloy it also counts how the atoms share the space.", "Our own script averages the atoms' charges, and gives any maximum of the density on a bond between two like atoms of a non-metal or metalloid to those atoms.", "Electrons between the atoms, as in an electride, count as an atom's unless the density has a maximum there."], "caution": "The crystal's structure or ground state is in some doubt; see the notes after the results.", "values": {"mean_charges_e": {"Mo": -0.79, "Mn": -1.09, "Al": 0.94}, "charges_of_unlike_sites_e": {"Al1": 1.02, "Al2": 0.86}, "mean_basin_volumes_Å3": {"Mo": 18.7, "Mn": 15.8, "Al": 9.9}}, "structure": {"cell": {"a": 3.017, "c": 5.973}, "sites": [["Mo", "1a", 0, 0, 0], ["Mn", "1b", 0.5, 0.5, 0.2371], ["Al", "1a", 0, 0, 0.4595], ["Al", "1b", 0.5, 0.5, 0.7349]], "relaxed_in": "r²SCAN", "starting_structure": "a calculated one from the Alexandria database"}, "ground_state": {"method": "r²SCAN", "program": "our DFT code", "energy_above_hull_meV_per_atom": 182, "magnetic_order": "antiferromagnetic", "kind_of_order_is_decided_in_this_method": false}, "notes_on_the_results": {"notes": ["The remaining notes are on the crystal's structure and ground state.", "The magnetic order is undecided, since the lowest states are too close to rank with confidence. DFT often gives a metal weak moments that the real one lacks, so this one's may not be real."]}, "run_times": {"this_property": ["Our DFT code, r²SCAN single point with Bader charges (8 atoms, 1,936 k-points, spin-polarised): 65 s on 16 vCPUs (Intel Xeon)."]}}